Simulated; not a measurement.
{"formula": "CoZn2Ga", "space_group": "Pmmn", "property": "relaxed structure and formation energy", "method": {"name": "r²SCAN", "program": "dft", "known_error": "On magnetic metals in our tests, it missed measured formation enthalpies by 0.08 eV per atom and volumes by 2% on average. Its competing phases and elements may have used any of our builds. Put on one zero, their energies agreed within 0.13 meV per atom in nine of ten, but about one magnetic run in fifty ended in another state."}, "notes": ["A learned potential took the relaxation's first steps, and DFT finished it. No distortion of lower symmetry was looked for, except any that an order of spins or orbitals brings, so the crystal may be unstable against one.", "The hull is built from a list of measured and predicted phases of these elements, in the same method. Most of those were relaxed by a learned potential and then loosely by DFT, which in a few left the potential's cell as it was.", "In our tests the cohesive energies of 22 transition metals missed by 0.4 eV per atom on average, and a compound carries its elements' errors in proportion.", "The states at the Fermi level are averaged over about 0.1 eV.", "The formation energy is relative to ferromagnetic fcc Co (lower in r²SCAN than its usual form), hcp Zn and α-Ga.", "Our list of phases has no other structure of this formula, so none was compared.", "r²SCAN puts the magnetic metals Cr, Fe and Co too low in energy beside many of their compounds, so one that has been made can seem unstable, most of all where that element is among its competing phases. In our tests, the formation energies of CoSb, Co₂P, Zr₂Co, HfCo₂, FeGe, FeSi and Cr₃Si lay about 0.1 to 0.2 eV per atom above measured ones, but those of Pt's alloys with Cr or Fe (CrPt₃, FePt, FePt₃ and Fe₃Pt) lay about as far below."], "caution": "Some of these results are doubtful; see the notes after them.", "structure": {"origin_choice": 2, "cell": {"a": 4.171, "b": 5.128, "c": 4.786}, "sites": [["Co", "2a", 0.25, 0.25, 0.1546], ["Zn", "4e", 0.25, 0.0032, 0.6526], ["Ga", "2b", 0.25, 0.75, 0.1265]], "relaxed_in": "r²SCAN", "before_relaxation": {"source": "a calculated one from the Open Quantum Materials Database", "space_group": "Pmmn", "origin_choice": 2, "cell": {"a": 4.214, "b": 5.165, "c": 4.855}, "sites": [["Co", "2a", 0.25, 0.25, 0.1545], ["Zn", "4e", 0.25, 0.0033, 0.651], ["Ga", "2b", 0.25, 0.75, 0.1217]]}}, "values": {"formation_energy_eV_per_atom": -0.011, "energy_above_hull_meV_per_atom": 112, "cohesive_energy_eV_per_atom": 2.64, "band_gap_eV": 0.0, "states_at_fermi_level_per_eV_per_atom": 0.42, "unenhanced_sommerfeld_coefficient_mJ_per_K2_per_mol_of_atoms": 0.98, "density_g_per_cm3": 8.42, "volume_Å3_per_atom": 12.8, "magnetic_order": "antiferromagnetic", "kind_of_order_is_decided_in_this_method": true, "net_moment_μB_per_formula_unit": 0.0, "dimensions_of_bonding": 3, "is_polar": false, "nearest_neighbours_Å": {"Co–Ga": 2.48, "Zn–Zn": 2.53}, "neighbours": {"Co": "4 Ga (2 at 2.48 and 2 at 2.57 Å) and 8 Zn (4 at 2.62, 2 at 2.70 and 2 at 2.72 Å) [anticuboctahedron]", "Zn": "4 Zn (1 at 2.53, 2 at 2.55 and 1 at 2.60 Å), 4 Ga (1 at 2.61, 2 at 2.66 and 1 at 2.83 Å) and 4 Co (2 at 2.62, 1 at 2.70 and 1 at 2.72 Å) [anticuboctahedron]", "Ga": "4 Co (2 at 2.48 and 2 at 2.57 Å) and 8 Zn (2 at 2.61, 4 at 2.66 and 2 at 2.83 Å) [anticuboctahedron]"}, "shortest_distances_of_other_pairs_Å": {"Ga–Ga": 3.52, "Co–Co": 3.62}, "lowest_mixture_of_other_formulas": [{"formula": "CoZnGa", "space_group": "Pmmm", "share_of_atoms": 0.417, "formation_energy_eV_per_atom": -0.145, "structure_is_from": "Alexandria"}, {"formula": "Co2Zn11", "space_group": "I-43m", "share_of_atoms": 0.361, "formation_energy_eV_per_atom": -0.065, "structure_is_from": "the Materials Project"}, {"formula": "CoZnGa2", "space_group": "P4_2/mnm", "share_of_atoms": 0.222, "formation_energy_eV_per_atom": -0.173, "structure_is_from": "our own calculations"}], "energy_above_that_mixture_meV_per_atom": 112}, "notes_on_the_results": {"notes": ["DFT often gives a metal weak moments that the real one lacks, so this one's may not be real.", "In its magnetic order, a distortion shifts atoms by up to 0.02 Å, which is averaged out in the structure that is given."]}, "run_times": {"relaxation_and_ground_state": ["The learned potential PET-OMat, first guess at the structure, which DFT may not use (8 atoms): 8 s on 4 vCPUs (AMD EPYC).", "r²SCAN single point, 10 runs (8 atoms): from 11 s (420 k-points, light settings) to 85 s (420 k-points, spin-polarised, light settings) on 4 vCPUs (Intel Xeon), summing to 4.6 min.", "r²SCAN single point, 10 runs (spin-polarised): from 11 s (16 atoms, 6×6×6 k-mesh, light settings) to 28 s (32 atoms, 112 k-points, light settings) on 16 vCPUs, summing to 2.8 min.", "r²SCAN relaxation, 3 runs: from 8 s (8 atoms, 360 k-points, 8 steps) to 49 s (16 atoms, 448 k-points, spin-polarised, 7 steps) on 16 vCPUs (AMD EPYC), summing to 65 s.", "r²SCAN single point with band energies (16 atoms, 448 k-points, bands at 312 k-points, spin-polarised): 48 s on 16 vCPUs (AMD EPYC).", "Together these used 94 vCPU-minutes."]}}